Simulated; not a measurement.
{"formula": "CuTiSnS4", "space_group": "Imma", "property": "Bader charges", "method": {"name": "r²SCAN, with Bader's analysis of the density", "program": "our DFT code", "known_error": "In our tests on over 100 crystals, our DFT code's and VASP's mean charges of an element differed by 0.01 e in the median, and by about 0.3 e at most, in perchlorates, where our DFT code's match a calculation with all the electrons."}, "notes": ["Sites are numbered by element in the order of the structure's list, and are given only where an element's atoms differ by 0.05 e or more.", "A Bader charge is not an oxidation state: in a salt it's usually smaller, and in an alloy it also counts how the atoms share the space.", "Our own script averages the atoms' charges, and gives any maximum of the density on a bond between two like atoms of a non-metal or metalloid to those atoms.", "Electrons between the atoms, as in an electride, count as an atom's unless the density has a maximum there.", "The values leave out spin–orbit coupling.", "The remaining notes are on the crystal's structure and ground state.", "Without a U, r²SCAN can turn an insulating sulfide or selenide with moments into a metal, as r²SCAN did GaV₄S₈ in our tests, though most such metals had no gap in HSE06 either."], "caution": "The crystal's structure or ground state is in some doubt; see the notes after the results.", "structure": {"cell": {"a": 7.121, "b": 7.367, "c": 10.431}, "sites": [["Cu", "4e", 0, 0.25, 0.6298], ["Ti", "4c", 0.25, 0.25, 0.25], ["Sn", "4a", 0, 0, 0], ["S", "8h", 0, 0.0141, 0.2491], ["S", "8i", 0.2427, 0.25, 0.4842]], "relaxed_in": "r²SCAN", "starting_structure": "a calculated one from the Materials Project"}, "values": {"mean_charges_e": {"Cu": 0.61, "Ti": 1.79, "Sn": 1.54, "S": -0.99}, "charges_of_unlike_sites_e": {"S1": -1.02, "S2": -0.95}, "mean_basin_volumes_Å3": {"Cu": 14.4, "Ti": 9.4, "Sn": 15.5, "S": 24.4}}, "ground_state": {"method": "r²SCAN", "program": "our DFT code", "energy_above_hull_meV_per_atom": 21, "magnetic_order": "antiferromagnetic"}, "notes_on_the_results": {"notes": ["The remaining notes are on the crystal's structure and ground state.", "DFT often gives a metal weak moments that the real one lacks, so this one's may not be real."]}, "run_times": {"this_property": ["Our DFT code, r²SCAN single point with Bader charges (28 atoms, 192 k-points, spin-polarised): 66 s on 16 vCPUs (AMD EPYC)."]}}